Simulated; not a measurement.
{"formula": "Bi2MnTe4", "space_group": "R-3m", "property": "dielectric response", "method": {"name": "r²SCAN+rVV10 finite displacements for the vibrations and the Born charges, by forces and Berry phases, and PBEsol+U (U = 3.9 eV on Mn) perturbation theory for the electronic permittivity, at 0 K, in its magnetic order", "program": "dft", "known_error": "In our tests on magnetic insulators, nearly all with a U, PBEsol's electronic permittivity on its own structures was typically 17% above the measured one (17 crystals, whose mean errors ran from 5 to 40%), and in CrN, where it stood in as it does here, both permittivities were about 35% above those of one measured film, but no tested crystal was made of layers or chains."}, "notes": ["The remaining notes are on the crystal's structure and ground state.", "Without spin–orbit coupling, the gap in r²SCAN+rVV10 of a compound of Pb, Bi or Po can be far wider than the real one, as it is in PbTe and Bi₂Te₃.", "With spin–orbit coupling a gap in r²SCAN+rVV10 is usually too narrow, so it needn't be nearer the real one than the gap without.", "r²SCAN+rVV10 can choose the wrong magnetic order, or give one to a crystal that really has none."], "caution": "Some of these results are doubtful; see the notes after them.", "values": {"static_permittivity": null, "electronic_permittivity": null, "ionic_permittivity": null, "refractive_index": null, "principal_refractive_indices": null, "birefringence": null, "reflectance_below_the_gap": null, "electronic_polarisability_Å3_per_formula_unit": null, "static_permittivity_tensor": null, "electronic_permittivity_tensor": null, "born_charges_e": null, "infrared_active_frequencies_cm-1": null, "permittivity_that_each_adds": null, "other_optical_frequencies_cm-1": null, "highest_polar_longitudinal_frequency_cm-1": null}, "structure": {"cell": {"a": 4.314, "c": 41.632}, "sites": [["Bi", "6c", 0, 0, 0.4218], ["Mn", "3a", 0, 0, 0], ["Te", "6c", 0, 0, 0.1301], ["Te", "6c", 0, 0, 0.2962]], "relaxed_in": "r²SCAN+rVV10", "starting_structure": "a measured one from the Crystallography Open Database"}, "ground_state": {"method": "r²SCAN+rVV10", "program": "dft", "energy_above_hull_meV_per_atom": 12, "magnetic_order": "antiferromagnetic"}, "notes_on_the_results": {"notes": ["Perturbation theory here doesn't take r²SCAN with spin, so the electronic permittivity is PBEsol+U's, on the same structure. HSE06 gave no electronic permittivity. The response to a field didn't converge with the k-points of our usual mesh, and no finer one was run. So PBEsol stood in for HSE06, with a U of 3.9 eV on Mn. In our tests PBEsol+U's value was 8 to 34% above HSE06's in seven magnets, and 81% in one with a narrow gap, so it doesn't compare well with another crystal's in HSE06.", "The numbers that follow are only as calculated, and are too unsure to count as results. The response to a field didn't converge with the k-points of our usual mesh, and a run on a finer one gave no result. The DFT code puts the error of ε∞ at 2.3.", "Electronic permittivity ε∞, with the ions held: 23.16 in the plane of a and b and 18.78 along c, with a mean of 21.70. Well below the gap and above the vibrations, the mean gives a refractive index of 4.658, and the birefringence is 0.479, with the lower index for a field along c.", "Born charges in e, as means over directions: Bi +5.10 (principal values +2.81, +6.25 and +6.25), Mn +3.57 (principal values +3.01, +3.84 and +3.84), Te1 −2.76 (principal values −3.67, −3.67 and −0.94), Te2 −4.13 (principal values −4.50, −4.50 and −3.38).", "Static permittivity, with the ions free and the cell held: 67.0 in the plane of a and b and 25.2 along c, with a mean of 53.1. Of the 31.4 that the ions add to the mean permittivity, 16.5 comes from the vibration at 55 cm⁻¹ (kinetic energy 55% Te and 36% Bi) and 11.6 from that at 94 cm⁻¹ (60% Te, 24% Mn and 16% Bi). The polar vibrations' mean frequency, weighted by what each adds and taken over inverse squares, is 67 cm⁻¹.", "Optical vibrations at Γ, without the longitudinal shift, in cm⁻¹: 29 (×2), 48, 55* (×2), 71 (×2), 86*, 94* (×2), 110 (×2), 121, 128* (×2), 137*, 152, 157*. Those marked * are infrared-active. The lowest optical vibration's kinetic energy is 66% Bi and 34% Te, and the highest one's 50% Mn, 27% Te and 23% Bi. With the field that a long polar wave brings, the highest frequency in any direction is 160 cm⁻¹, and that vibration's kinetic energy is 76% Mn and 18% Te.", "Spin–orbit coupling closes the gap in r²SCAN+rVV10, so these values, which leave it out, may be far off.", "For comparison, the crystal was relaxed again and calculated wholly in PBEsol, with a U of 3.9 eV on Mn, without dispersion forces. Its volume there is 2.4% smaller. That gives a mean electronic permittivity of 25.15 and a static one of 58.1, with the lowest vibration at 31 cm⁻¹. That relaxation, and any run in PBEsol with phonons or Berry phases, count in this record's times, but not in its values."]}, "run_times": {"this_property": ["r²SCAN+rVV10 finite-difference Γ-point phonons with their ground state (14 atoms, 49 k-points, spin-polarised): 17 min on 16 vCPUs (AMD EPYC).", "r²SCAN+rVV10 single point with Berry-phase polarisation, 8 runs (14 atoms, 9×9×9 k-mesh, spin-polarised): 7.1 to 15 min each on 32 vCPUs (AMD EPYC), summing to 1.7 h.", "HSE06 single point (14 atoms, 25 k-points, spin-polarised): 39 s on 16 vCPUs (AMD EPYC).", "HSE06 DFPT permittivity and Born charges with their ground state (14 atoms, 25 k-points, spin-polarised): 48 min on 32 vCPUs (AMD EPYC).", "PBEsol+U single point, 2 runs (14 atoms, spin-polarised): 22 s (100 k-points) and 32 s (49 k-points) on 4 vCPUs (Intel Xeon).", "PBEsol+U single point (14 atoms, 200 k-points, spin-polarised): 9 s on 16 vCPUs (AMD EPYC).", "PBEsol+U single point with band energies, 4 runs (14 atoms, 100 k-points, spin-polarised): from 12 s (bands at 26 k-points) to 24 s (bands at 58 k-points) on 16 vCPUs, summing to 76 s.", "PBEsol+U single point with band energies (14 atoms, 100 k-points, bands at 6 k-points, spin-polarised): 25 s on 4 vCPUs (Intel Xeon).", "PBEsol+U DFPT permittivity and Born charges with their ground state, 2 runs (14 atoms, spin-polarised): 28 min (100 k-points, 576-point k-mesh for the field's response in a reduced basis) and 45 min (392 k-points) on 32 vCPUs (Intel Xeon).", "PBEsol+U relaxation, 2 runs (14 atoms, spin-polarised): 10 s (49 k-points, 7 steps) and 11 s (100 k-points, 3 steps) on 16 vCPUs.", "PBEsol+U DFPT Γ-point phonons, permittivity and Born charges with their ground state (14 atoms, 100 k-points, spin-polarised): 41 min on 32 vCPUs (AMD EPYC).", "Together these used 146 vCPU-hours."]}}